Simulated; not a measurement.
{"film": "amorphous La₂Si₂O₇", "guest": "Cr", "method": "Plane-wave PAW DFT in our DFT code, at Γ, in fixed periodic cells with one added atom of the guest. Many starts were proposed by a learned potential, and r²SCAN found every structure here, with a cutoff of 330 eV, coarse grids and a held total spin. Energies are single points at those structures, with a free spin and the program's search for lower electronic states, in r²SCAN, r²SCAN+rVV10 and PBEsol at 570 eV, and in HSE06 and DD-PBE0 at 510 eV. (The cutoffs are smooth, and the program's warnings quote their upper ends, 10% higher.) Another method may prefer another site, spin or path than r²SCAN's. DD-PBE0 is PBE0 with 1/ε∞ of exact exchange, here 0.31. A full shell with a wide gap was tested for a magnetic state only in r²SCAN. There is no spin–orbit coupling, and no thermal or zero-point term. A cell's highest filled and lowest empty Kohn–Sham levels are given where they lie at the guest, shifted for its images, which can put them outside the gap.", "cells": "The film is modelled by 6 periodic cells, with no surface, which were chosen from 8 for a low energy, a wide gap and few dangling bonds. First the learned potential PET-MAD-S 1.6 quenched them from the melt at a median rate of about 70 K/ps, with springs to keep hot anions from pairing. r²SCAN, in an earlier build of our DFT code, then aged each by keeping whichever of over 100 local disturbances lowered it, and r²SCAN+rVV10 relaxed it to zero stress. This record uses 2 of them.", "check_against_measurements": "We found no measured energy of solution or charge level to check these against. Ten ions' bonds in silica, two silicate glasses and As₂Se₃ were a mean of 3.7% from those in X-ray absorption, and mostly too long, which missed our mark of 3%. The measured ions have compensating charges nearby, which these lack, and six are in a glass of another composition.", "known_errors": "Cells scatter by a median 0.14 eV, and in 10 trials another seed's first search moved the stablest energy by a mean of 0.15 eV (each about 6% of a typical one), and at worst by 0.65 eV. In cells four times as large, 9 energies at charge +1 moved by a mean of 0.02 eV (about 1%), 16 at +2 by 0.10 eV (2%), and 10 at higher charges by 0.25 eV (5%), and at worst by 0.53 eV. About a tenth of charged sites have a potential that is centred away from the guest, and can be further off. VASP's r²SCAN, at the same structures, differed from 21 energies of solution by a mean of 0.04 eV (1.5%). A search twice as hard found a site over 0.1 eV lower for 16 of 81 charges, and ended that much higher for 3. Real films have rarer and deeper sites, and other defects, than a few small cells do, and their density may differ.", "film_alone": {"atoms_in_a_cell": {"La": 20, "O": 70, "Si": 20}, "density_g_per_cm3": 4.71, "r²SCAN_permittivity_at_Γ_as_a_median_of_three_cells": {"static": 13.55, "optical": 3.24}, "gap_at_Γ_eV": {"r²SCAN": 4.78, "r²SCAN+rVV10": 4.72, "PBEsol": 4.19, "HSE06": 6.01, "DD-PBE0": 7.32}}, "definitions": "An energy of solution is that of moving one atom from its own crystal (antiferromagnetic bcc Cr, relaxed in each semilocal method on a dense mesh), or from the vacuum, to the lowest site found in a cell. Any electrons go to or from the middle of that method's gap. A real contact sets another Fermi level, and each eV higher adds the charge × 1 eV, so a negative energy needn't mean that the metal dissolves. A charge is the whole cell's, and needn't be the guest's oxidation state. Its images are corrected by Kumagai and Oba's scheme. Charges from 0 to +4 were tried. A learned potential relaxed over 100 starts in a cell, in its voids and its bonds, and at each charge r²SCAN relaxed the lowest few and some others. In cell 1 r²SCAN also started from low sites found there for W, Ru and Mg. In cell 2 r²SCAN also started from low sites found there for Mn and Au. The guest replaces no atom, so a slow reaction with the film could end lower. A charge has values only if r²SCAN leaves no loose electron, hole or spin in the film in at least half of the cells, though the film's own bonds may take up or give a pair of electrons. A level under 0 or over the gap lies in a band. Two of the film's atoms count as bonded up to 0.33 Å over their covalent radii's sum, unless both are Si, Ge, B or P and they share two or more N, O or C neighbours. A bond is listed as broken or made only if their distance also changes by over 0.5 Å, and a metal's contacts with metals, Si or Ge aren't listed.", "stablest_charge_at_mid-gap": {"r²SCAN": "+3", "r²SCAN+rVV10": "+3", "PBEsol": "+3", "HSE06": "+3"}, "its_mean_energy_of_solution_eV": {"from_its_crystal": {"r²SCAN+rVV10": -1.4}, "from_the_free_atom": {"r²SCAN+rVV10": -5.14, "PBEsol": -5.13, "HSE06": -4.52, "DD-PBE0": -4.81}}, "references'_moments_μB": {"the_free_atom": 6.0, "an_atom_of_its_crystal": {"r²SCAN": 2.4, "r²SCAN+rVV10": 2.4, "PBEsol": 0.0}}, "mean_charge_levels_over_the_valence_edge_eV": {"r²SCAN": {"+4/+3": 0.88, "+3/+2": 2.63, "+2/0": 3.71}, "r²SCAN+rVV10": {"+4/+3": 0.89, "+3/+2": 2.62, "+2/0": 3.68}, "PBEsol": {"+4/+3": 1.0, "+3/+2": 2.41, "+2/0": 3.33}, "HSE06": {"+4/+3": 1.16, "+3/+2": 3.08, "+2/+1": 4.6, "+1/0": 4.66}, "DD-PBE0": {"+4/+3": 1.7, "+3/+2": 3.75, "+2/+1": 5.39, "+1/0": 5.5}}, "methods_agree_on": {"the_stablest_charge": true, "the_sign_from_its_crystal": true, "the_sign_from_the_free_atom": true}, "by_charge": {"0": {"mean_from_its_crystal_eV": {"r²SCAN": 1.66, "r²SCAN+rVV10": 1.5, "PBEsol": 2.39}, "mean_from_the_free_atom_eV": {"r²SCAN": -1.83, "r²SCAN+rVV10": -2.25, "PBEsol": -2.35, "HSE06": -1.19, "DD-PBE0": -1.14}, "r²SCAN_lowest_sites": {"cell 1": {"film's_bonds_changed": {"broken": {"La–O": 37, "Si–O": 3}, "made": {"La–O": 34, "Si–O": 2}}, "neighbours_Å": "O 2.00, O 2.01, O 2.03, O 2.09, Si 2.72", "guest's_Bader_charge_e": 1.36, "cell's_moment_μB": 4.0, "guest's_Hirshfeld_moment_μB": 3.41, "highest_filled_level": {"over_the_film's_valence_edge_eV": 3.09, "share_on_the_guest": 0.49}}, "cell 2": {"film's_bonds_changed": {"broken": {"La–O": 9, "Si–O": 1}, "made": {"La–O": 9, "Si–O": 1}}, "neighbours_Å": "O 1.96, O 2.02, O 2.04, Si 2.41", "guest's_Bader_charge_e": 1.17, "cell's_moment_μB": 4.0, "guest's_Hirshfeld_moment_μB": 3.54, "highest_filled_level": {"over_the_film's_valence_edge_eV": 2.15, "share_on_the_guest": 0.81}}}}, "+1": {"mean_from_its_crystal_eV": {"r²SCAN+rVV10": 0.26, "PBEsol": 1.23}, "mean_from_the_free_atom_eV": {"r²SCAN+rVV10": -3.49, "PBEsol": -3.51, "HSE06": -2.85, "DD-PBE0": -2.98}, "r²SCAN_lowest_sites": {"cell 1": {"charge_correction_in_that_eV": 0.09, "film's_bonds_changed": {"broken": {"La–O": 28, "Si–O": 1}, "made": {"La–O": 29, "Si–O": 1}}, "neighbours_Å": "O 2.08, O 2.11, O 2.37, O 2.50, O 2.52, La 3.38", "guest's_Bader_charge_e": 1.01, "cell's_moment_μB": 5.0, "guest's_Hirshfeld_moment_μB": 4.19, "highest_filled_level": {"over_the_film's_valence_edge_eV": 3.69, "share_on_the_guest": 0.73}, "atoms_within_3.6_Å_of_the_guest_xyz": "O -1.09 -0.07 1.76; O 0.40 -0.09 -2.07; O -1.83 -1.31 -0.73; O -1.69 1.62 -0.88; O 2.07 -1.17 0.82; O 0.41 -2.65 -0.50; Si -1.20 -2.74 -0.32; O 2.36 2.00 -0.80; La -3.17 0.23 0.66; Si 1.88 -2.67 0.18; La 1.41 2.71 1.45; Si -0.66 0.08 3.32; Si 1.72 -0.01 -2.97; La -1.72 0.29 -2.96; Si -1.95 3.02 -0.13"}, "cell 2": {"charge_correction_in_that_eV": 0.13, "film's_bonds_changed": {"broken": {"La–O": 23}, "made": {"La–O": 22, "Si–O": 1}}, "guest's_Bader_charge_e": 0.9, "cell's_moment_μB": 5.0, "guest's_Hirshfeld_moment_μB": 4.17, "highest_filled_level": {"over_the_film's_valence_edge_eV": 2.33, "share_on_the_guest": 0.77}}}}, "+3": {"mean_from_its_crystal_eV": {"r²SCAN+rVV10": -1.4}, "mean_from_the_free_atom_eV": {"r²SCAN+rVV10": -5.14, "PBEsol": -5.13, "HSE06": -4.52, "DD-PBE0": -4.81}, "r²SCAN_lowest_sites": {"cell 1": {"charge_correction_in_that_eV": 0.94, "film's_bonds_changed": {"broken": {"La–O": 26}, "made": {"La–O": 25}}, "neighbours_Å": "O 1.95, O 2.00, O 2.02, O 2.03, O 2.05, O 2.07", "guest's_Bader_charge_e": 1.89, "cell's_moment_μB": 3.0, "guest's_Hirshfeld_moment_μB": 2.69, "highest_filled_level": {"over_the_film's_valence_edge_eV": 0.29, "share_on_the_guest": 0.57}, "lowest_empty_level": {"over_the_film's_valence_edge_eV": 3.21, "share_on_the_guest": 0.71}, "atoms_within_3.6_Å_of_the_guest_xyz": "O 1.65 0.31 1.00; O 0.56 -0.13 -1.91; O -1.12 1.55 -0.66; O -1.06 0.08 1.73; O 0.43 -1.98 0.33; O -1.63 -1.06 -0.72; Si -1.14 -2.46 -0.10; La -3.28 0.16 0.76; Si 1.86 -2.81 0.00; Si -1.78 2.87 0.00; Si -0.66 0.14 3.32; La 1.53 2.62 1.56; La -1.60 0.29 -3.03; O 2.52 2.16 -0.88; Si 1.82 -0.06 -2.93"}, "cell 2": {"charge_correction_in_that_eV": 0.99, "film's_bonds_changed": {"broken": {"La–O": 25}, "made": {"La–O": 20, "Si–O": 1}}, "neighbours_Å": "O 1.87, O 1.98, O 2.01, O 2.02, O 2.03, O 2.39", "guest's_Bader_charge_e": 1.82, "cell's_moment_μB": 3.0, "guest's_Hirshfeld_moment_μB": 2.68, "highest_filled_level": {"over_the_film's_valence_edge_eV": -0.02, "share_on_the_guest": 0.62}, "lowest_empty_level": {"over_the_film's_valence_edge_eV": 2.89, "share_on_the_guest": 0.68}}}}, "+4": {"mean_from_its_crystal_eV": {"r²SCAN+rVV10": 0.07, "PBEsol": 0.71}, "mean_from_the_free_atom_eV": {"r²SCAN+rVV10": -3.68, "PBEsol": -4.04, "HSE06": -2.68, "DD-PBE0": -2.85}, "r²SCAN_lowest_sites": {"cell 1": {"charge_correction_in_that_eV": 1.68, "film's_bonds_changed": {"broken": {"La–O": 28}, "made": {"La–O": 26}}, "neighbours_Å": "O 1.73, O 1.88, O 1.95, O 2.02, O 2.03, O 2.06", "guest's_Bader_charge_e": 2.08, "cell's_moment_μB": 2.0, "guest's_Hirshfeld_moment_μB": 1.92, "highest_filled_level": {"over_the_film's_valence_edge_eV": -0.2, "share_on_the_guest": 0.53}, "lowest_empty_level": {"over_the_film's_valence_edge_eV": 0.7, "share_on_the_guest": 0.6}, "atoms_within_3.6_Å_of_the_guest_xyz": "O 1.49 0.30 0.82; O -0.97 1.51 -0.57; O 0.57 -0.17 -1.86; O -1.00 0.03 1.75; O -1.59 -1.08 -0.64; O 0.44 -1.98 0.37; Si -1.12 -2.50 -0.03; Si -1.71 2.81 0.09; Si 1.87 -2.81 0.08; La -3.26 0.08 0.89; Si -0.57 0.08 3.34; Si 1.86 -0.11 -2.85; La -1.57 0.21 -3.04; O 2.60 2.11 -0.79; La 1.63 2.63 1.63"}, "cell 2": {"charge_correction_in_that_eV": 1.55, "film's_bonds_changed": {"broken": {"La–O": 9, "Si–O": 1}, "made": {"La–O": 7, "Si–O": 1}}, "neighbours_Å": "O 1.69, O 1.79, O 1.85, O 1.86, O 2.38", "guest's_Bader_charge_e": 2.02, "cell's_moment_μB": 2.0, "guest's_Hirshfeld_moment_μB": 1.81, "highest_filled_level": {"over_the_film's_valence_edge_eV": -0.29, "share_on_the_guest": 0.56}, "lowest_empty_level": {"over_the_film's_valence_edge_eV": 1.39, "share_on_the_guest": 0.6}}}}}, "doubts": ["Some of these results are doubtful; see the notes after them."], "notes_on_the_results": {"doubts": ["At charge 0 in cell 2, the film ends 0.11 eV lower in r²SCAN once the guest is taken out again, and that gain isn't counted.", "At charge +1 in cell 1, the film ends 0.59 eV lower in r²SCAN once the guest is taken out again, and that gain isn't counted.", "At charge +1 in cell 2, the film ends 0.33 eV lower in r²SCAN once the guest is taken out again, and that gain isn't counted.", "At charge +2 in cell 1, a site that was lower only by the film's own settling was passed over.", "At charge +2 in cell 1, the film ends 0.11 eV lower in r²SCAN once the guest is taken out again, and that gain isn't counted.", "At charge +2 in cell 2, the film ends 0.32 eV lower in r²SCAN once the guest is taken out again, and that gain isn't counted.", "At charge +3 in cell 1, the film ends 0.11 eV lower in r²SCAN once the guest is taken out again, and that gain isn't counted.", "At charge +3 in cell 2, the film ends 0.32 eV lower in r²SCAN once the guest is taken out again, and that gain isn't counted.", "At charge +4 in cell 1, the film ends 0.11 eV lower in r²SCAN once the guest is taken out again, and that gain isn't counted."]}, "run_times": ["the guest's starting places, by geometry alone, 2 runs: 10 to 13 s each on 4 vCPUs (AMD EPYC 9755).", "relaxations with a learned potential, and not DFT, 20 runs (111 atoms): 4 to 36 s each on one shared H100.", "relaxations at each charge, in r²SCAN at the searches' cutoff, in our DFT code, 2 runs (111 atoms): 344 to 360 s each on one H100.", "relaxations at each charge, in r²SCAN at the searches' cutoff, in our DFT code, 12 runs (111 atoms): 992 to 4,940 s each on 4 vCPUs (AMD EPYC 9755).", "relaxations of the film with the guest taken out, in r²SCAN at the searches' cutoff, in our DFT code, 11 runs (110 atoms): 177 to 1,340 s each on 4 vCPUs (AMD EPYC 9755).", "single points in r²SCAN, with the search for lower states, in our DFT code, 11 runs (110 atoms): 80 to 563 s each on 8 vCPUs (AMD EPYC 9755).", "single points in r²SCAN, then r²SCAN+rVV10, then PBEsol, with the search for lower states, in our DFT code, 12 runs (110 to 111 atoms): 94 to 593 s each on 8 vCPUs (AMD EPYC, AMD EPYC 9755, Intel Xeon).", "single points in HSE06, then DD-PBE0, with the search for lower states, in our DFT code, 2 runs (110 atoms): 14 to 22 s each on one H200.", "single points in HSE06, then DD-PBE0, with the search for lower states, in our DFT code, 10 runs (111 atoms): 31 to 74 s each on one H100.", "the free atom in r²SCAN, in our DFT code (1 atoms): 26 s on 8 vCPUs (AMD EPYC).", "the free atom in r²SCAN+rVV10, in our DFT code (1 atoms): 35 s on 8 vCPUs (AMD EPYC).", "the free atom in PBEsol, in our DFT code (1 atoms): 19 s on 8 vCPUs (AMD EPYC).", "the free atom in HSE06, in our DFT code (1 atoms): 29 s on 8 vCPUs (AMD EPYC).", "the free atom in DD-PBE0, in our DFT code (1 atoms): 46 s on 8 vCPUs (AMD EPYC 9755).", "the guest's own crystal, relaxed in r²SCAN, in our DFT code (2 atoms): 11 s on 8 vCPUs (AMD EPYC).", "the guest's own crystal, relaxed in r²SCAN+rVV10, in our DFT code (2 atoms): 11 s on 8 vCPUs (AMD EPYC).", "the guest's own crystal, relaxed in PBEsol, in our DFT code (2 atoms): 16 s on 8 vCPUs (AMD EPYC)."]}